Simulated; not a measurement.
{"formula": "Ca3Ga2Si4", "space_group": "C2/m", "property": "Bader charges", "method": {"name": "r²SCAN, with Bader's analysis of the density", "program": "our DFT code", "known_error": "In our tests on over 100 crystals, our DFT code's and VASP's mean charges of an element differed by 0.01 e in the median, and by about 0.3 e at most, in perchlorates, where our DFT code's match a calculation with all the electrons."}, "notes": ["A Bader charge is not an oxidation state: in a salt it's usually smaller, and in an alloy it also counts how the atoms share the space.", "Our own script averages the atoms' charges, and gives any maximum of the density on a bond between two like atoms of a non-metal or metalloid to those atoms.", "Electrons between the atoms, as in an electride, count as an atom's unless the density has a maximum there."], "structure": {"cell": {"a": 11.205, "b": 4.118, "c": 8.247, "beta": 96.74}, "sites": [["Ca", "2a", 0, 0, 0], ["Ca", "4i", 0.3327, 0, 0.3298], ["Ga", "4i", 0.3967, 0, 0.729], ["Si", "4i", 0.0645, 0, 0.3988], ["Si", "4i", 0.2769, 0, 0.9477]], "relaxed_in": "r²SCAN", "starting_structure": "a calculated one from the Alexandria database"}, "values": {"mean_charges_e": {"Ca": 1.36, "Ga": -0.49, "Si": -0.77}, "mean_basin_volumes_Å3": {"Ca": 14.3, "Ga": 22.7, "Si": 25.1}}, "ground_state": {"method": "r²SCAN", "program": "our DFT code", "energy_above_hull_meV_per_atom": 30, "magnetic_order": "none"}, "run_times": {"this_property": ["Our DFT code, r²SCAN single point with Bader charges (9 atoms, 480 k-points): 13 s on 16 vCPUs (AMD EPYC)."]}}